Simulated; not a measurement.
{"title": "On bare MgO(100), Ga(CH₃)₃ converts the oxide: one Mg atom leaves with CH₃ ligands, and the rest of the reagent stays", "sort": "conversion", "process": "A model of a step in thermal atomic layer etching. Materials and reagents are varied systematically, so this pair needn't be a known or workable etch.", "surface": "bare MgO(100). The reacting atom is one of the top Mg atoms, chosen for its low coordination. It starts with 5 O as neighbours.", "notation": "Each energy is that of its equation's right side less the left, so it's negative where energy is released. What isn't in square brackets is a gas.", "series": [{"series": "On oxides, Ga(CH₃)₃ converts the oxide: a metal atom leaves with CH₃ ligands, and the rest of the reagent stays", "what_changes": "the surface", "here": "bare MgO(100)"}, {"series": "On the (100) face of a rock-salt oxide, Ga(CH₃)₃ converts the oxide: a metal atom leaves with CH₃ ligands, and the rest of the reagent stays", "what_changes": "the compound", "here": "MgO"}, {"series": "On bare MgO(100), a reagent converts the oxide: one Mg atom leaves with CH₃ ligands, and the rest of the reagent stays", "what_changes": "the reagent", "here": "Ga(CH₃)₃"}, {"series": "On bare MgO(100), M(CH₃)₃ converts the oxide: one Mg atom leaves with CH₃ ligands, and the rest of the reagent stays", "what_changes": "the central atom M", "here": "Ga"}], "method": {"slab": "The slab was cut from the bulk crystal, with 3 planes, of which the lowest is held. Its back is bare and relaxed. For this record DFT relaxed all but the 32 held atoms of the slab's 96 (Mg₄₈O₄₈), in a periodic cell of 11.87 by 11.87 Å at 90° (1.41 nm²) that is 25 Å high.", "dft": "Plane-wave PAW DFT in our DFT code, with a cutoff of 570 eV (around which the plane waves fade out), the Γ point alone, Gaussian smearing of 0.02 eV and a dipole correction. Each gas is one molecule in a box, at the same cutoff. Structures were converged on r²SCAN+rVV10's own forces, to 0.03 eV/Å unless a doubt says otherwise, by our optimiser, in which a learned potential only chooses the next point. Each energy is then a single point with a search for lower electronic states, magnetic ones included. The values in HSE06-D3(BJ), rev-vdW-DF2, RPBE and ωB97M-V are such single points on r²SCAN+rVV10's structures, and not those methods' own minima or saddles. RPBE has no dispersion term, so can put a state that dispersion binds, as it does a large adsorbed molecule, far too high.", "search": "Each changed surface was searched with the potential PET-MAD-S 1.6, learned from r²SCAN without spin, with D3(BJ) added, in 432 relaxations from random starts, short hot dynamics, ligands placed anew and hops of anions. Only forms in which every ligand is whole and bonded to some metal atom or the new centre, and no other metal atom has moved by over 1.6 Å, were counted. Those counts include a deeper search, from new starts and with more moves of anions, for the surface with 1 Ga in place of its Mg atom, and 1 CH₃ adsorbed. Molecules' shapes and spins were searched with the learned potential OrbMol-v2. DFT relaxed the lowest one or few of each, and its own lowest is given. A lower form may exist."}, "known_errors": ["This sort of step hasn't been checked against measurements on surfaces.", "A search with twice the effort and another seed led DFT to a form of one of the changed surfaces over 0.1 eV lower in 11 of 46 repeated cases (by up to 1.33 eV). Those repeats were made without any deeper search. On halides, slabs with 1.5 to 2.1 times the atoms changed 12 cases' energies by 0.076 eV on average (2.1% of their mean size), and by at most 0.22. VASP, on the same structures and where it found the same total moments, changed 26 cases' energies by 0.035 eV on average (1.3% of their mean size), and by at most 0.18. A finer k-mesh changed 24 cases' energies by 0.007 eV on average (0.2% of their mean size), and by at most 0.08.", "With two or more ligands on the atom, one search alone can miss a far lower form. ", "Molecules and crystals passed our check of the changes between like cases, against measured or tabulated enthalpies, which include the vibrations that these energies lack. r²SCAN+rVV10's mean errors, with their shares of the enthalpies' mean size, were 0.17 eV (5%) for 19 sublimations of halides, 0.10 eV (9%) for 13 gaseous dimers and adducts, 0.31 eV (33%) for 9 gas reactions that each exchange two to four F for Cl (half of it from InF₃ alone) and 0.33 eV (35%) for 4 reactions that form gaseous acetylacetonates. In the first two groups its values mostly lie above the enthalpies. On r²SCAN+rVV10's structures the four shares were 4, 8, 50 and 52% in HSE06-D3(BJ); 11, 10, 39 and 46% in rev-vdW-DF2; 43, 42, 41 and 53% in RPBE; 4, 5, 35 and 24% in ωB97M-V.", "Energies are electronic ones, extrapolated to no smearing, with no zero-point, thermal or entropy terms and no spin–orbit coupling. They hold for this slab and coverage, and the slab's size wasn't varied for this case.", "These are differences between minima. No barrier was calculated, nor any decomposition of the ligands, and each gas is the one written molecule, though some would condense or form larger ones.", "A conversion counts from the free reagent and the bare surface, so it includes the binding of all that stays. The merely adsorbed reagent may lie far lower, so a negative value doesn't show that the oxide is etched."], "values": [{"quantity": "energy of the conversion", "definition": "[the starting surface] + Ga(CH₃)₃ → [the surface with 1 Ga in place of its Mg atom, and 1 CH₃ adsorbed] + Mg(CH₃)₂", "eV": {"r²SCAN+rVV10": 2.81, "HSE06-D3(BJ)": 2.85, "rev-vdW-DF2": 2.69, "RPBE": 2.85, "ωB97M-V": 2.76}, "agreement": "The 4 methods with dispersion agree on the sign, and span 0.16 eV, or 6% of r²SCAN+rVV10's value. RPBE, without dispersion, has the same sign as r²SCAN+rVV10."}], "states": {"about": "All of these are r²SCAN+rVV10's, unless a key names another method. An atom's number is its place in the cell, and a bonded neighbour is any atom within about 1.3 times the sum of the covalent radii. A slab's gap and edges are those of the whole thin slab at its k-points, surface states and underside included, so they aren't the material's own. Where a molecule has no bound empty level, its LUMO is a state of its box. The dipole is the whole cell's, and is positive where its positive end is on top. Numbers differ from state to state. Positions are those of the reacting atom, its ligands and their bonded neighbours, or of the atoms around a vacancy, with the vacuum along +z.", "each": [{"state": "the starting surface", "formula": "Mg₄₈O₄₈", "bonded_neighbours_Å": {"Mg74": "O58 2.08, O90 2.10, O89 2.10, O85 2.10, O86 2.10"}, "bonds_that_tie_it_to_the_surface_Å": {"Mg74": [2.08, 2.1, 2.1, 2.1, 2.1]}, "bader_charges_e": {"Mg74": 1.74}, "gap_eV": {"r²SCAN+rVV10": 4.09, "HSE06-D3(BJ)": 4.89}, "band_edges_from_the_vacuum_eV": {"r²SCAN+rVV10": {"highest_filled": -5.45, "lowest_empty": -1.36}, "HSE06-D3(BJ)": {"highest_filled": -6.1, "lowest_empty": -1.22}}, "dipole_e_Å": 0.0, "positions_Å": "O58 5.91 2.96 8.12; Mg74 5.91 2.96 10.20; O85 4.43 1.48 10.24; O86 4.43 4.44 10.24; O89 7.40 1.48 10.24; O90 7.40 4.44 10.24"}, {"state": "Ga(CH₃)₃", "formula": "GaC₃H₉", "bonded_neighbours_Å": {"Ga1": "C2 1.96, C10 1.96, C6 1.96"}, "bader_charges_e": {"Ga1": 1.31, "C10": -0.41}}, {"state": "the surface with 1 Ga in place of its Mg atom, and 1 CH₃ adsorbed", "formula": "GaMg₄₇CH₃O₄₈", "bonded_neighbours_Å": {"Ga96": "C97 1.99, O85 2.10, O88 2.10, O84 2.10, O89 2.10"}, "bonds_that_tie_it_to_the_surface_Å": {"Ga96": [2.1, 2.1, 2.1, 2.1]}, "ligands'_bonds_to_metal_atoms_Å": ["CH₃: C97–Ga96 1.99"], "bader_charges_e": {"Ga96": 1.75, "C97": -0.38, "sum over the ligands": -0.48}, "gap_eV": {"r²SCAN+rVV10": 3.87, "HSE06-D3(BJ)": 4.58}, "band_edges_from_the_vacuum_eV": {"r²SCAN+rVV10": {"highest_filled": -5.49, "lowest_empty": -1.62}, "HSE06-D3(BJ)": {"highest_filled": -6.07, "lowest_empty": -1.49}}, "dipole_e_Å": -0.21, "positions_Å": "O84 4.46 1.50 10.22; O85 4.46 4.41 10.22; O88 7.37 1.50 10.22; O89 7.37 4.42 10.22; Ga96 5.92 2.96 10.62; C97 5.95 2.95 12.61; H98 5.51 2.03 13.01; H99 6.98 3.02 12.98; H100 5.39 3.80 13.02"}, {"state": "Mg(CH₃)₂", "formula": "MgC₂H₆", "bonded_neighbours_Å": {"Mg1": "C2 2.08, C6 2.08"}, "bader_charges_e": {"Mg1": 1.57, "C2": -0.69, "C6": -0.69}, "homo_lumo_gap_eV": {"r²SCAN+rVV10": 4.71, "HSE06-D3(BJ)": 5.1}, "positions_Å": "Mg1 9.11 8.09 8.20; C2 7.41 7.04 7.58; H3 7.35 6.05 8.03; H4 6.49 7.56 7.84; H5 7.39 6.89 6.49; C6 10.80 9.13 8.82; H7 11.34 9.58 7.98; H8 10.56 9.94 9.51; H9 11.52 8.48 9.34"}]}, "run_times": ["r²SCAN+rVV10 relaxation in our DFT code, with the learned potential PET-MAD choosing the steps, 2 runs (96 to 100 atoms): 31 to 95 s each on 16 vCPUs (AMD EPYC, Intel Xeon).", "r²SCAN+rVV10 single point in our DFT code, with a search for lower electronic states, 2 runs (96 to 100 atoms): 44 to 55 s each on 16 vCPUs (AMD EPYC).", "search for low forms with the learned potential PET-MAD and D3(BJ), 4 runs (97 to 100 atoms): 1,112 to 1,869 s each on 16 vCPUs (AMD EPYC).", "search for low forms with the learned potential PET-MAD and D3(BJ) (96 atoms): 1,757 s on 32 vCPUs (AMD EPYC).", "rev-vdW-DF2 single point in our DFT code, with a search for lower electronic states, 2 runs (96 to 100 atoms): 24 to 43 s each on 16 vCPUs (AMD EPYC).", "RPBE single point in our DFT code, with a search for lower electronic states, 2 runs (96 to 100 atoms): 19 to 30 s each on 16 vCPUs (AMD EPYC).", "HSE06-D3(BJ) single point in our DFT code, with a search for lower electronic states (96 atoms): 13 s on one H100.", "ωB97M-V single point in our DFT code, with a search for lower electronic states (96 atoms): 21 s on one H200.", "search for a molecule's low forms with the learned potential OrbMol-v2, 2 runs (9 to 13 atoms): 12 to 24 s each on 8 vCPUs (AMD EPYC).", "r²SCAN+rVV10 relaxation of a molecule in our DFT code, with the learned potential OrbMol-v2 choosing the steps, 2 runs (9 to 13 atoms): 18 to 20 s each on 16 vCPUs (AMD EPYC).", "r²SCAN+rVV10 single point of a molecule in our DFT code, with a search for lower electronic states, 2 runs (9 to 13 atoms): 48 to 62 s each on 8 vCPUs (AMD EPYC).", "rev-vdW-DF2 single point of a molecule in our DFT code, with a search for lower electronic states, 2 runs (9 to 13 atoms): 28 to 58 s each on 8 vCPUs (AMD EPYC).", "RPBE single point of a molecule in our DFT code, with a search for lower electronic states, 2 runs (9 to 13 atoms): 14 to 25 s each on 8 vCPUs (AMD EPYC).", "HSE06-D3(BJ) single point of a molecule in our DFT code, with a search for lower electronic states (13 atoms): 14 s on one H200.", "ωB97M-V single point of a molecule in our DFT code, with a search for lower electronic states, 2 runs (9 to 13 atoms): 19 to 20 s each on one H200.", "HSE06-D3(BJ) single point in our DFT code, with a search for lower electronic states (100 atoms): 173 s on 16 vCPUs (AMD EPYC).", "ωB97M-V single point in our DFT code, with a search for lower electronic states (100 atoms): 700 s on 16 vCPUs (AMD EPYC).", "HSE06-D3(BJ) single point of a molecule in our DFT code, with a search for lower electronic states (9 atoms): 60 s on 8 vCPUs (AMD EPYC).", "a run of our DFT code that needed more memory (9 atoms): 91 s on 8 vCPUs (AMD EPYC)."]}